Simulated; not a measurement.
{"formula": "Pt2VGa", "space_group": "P4/mmm", "property": "magnetocrystalline anisotropy and orbital moments", "method": {"name": "r²SCAN with spin–orbit coupling, in the projected form, by second variation, summed by tetrahedra", "program": "dft", "known_error": "On 20 ferromagnetic metals in our tests, given their measured structures and orders, it had the measured easy direction for 16 and the anisotropy constant within a factor of two for 10, but another order can reverse its sign. r²SCAN has no unique form for spins that can tilt. On 60 random magnets with small cells, in the DFT code but with smearing, older PAW data and coarser k-meshes, the spin–orbit part in its multicollinear form, which we trust less, differed from the projected form's by a median of 21%, and had the other sign for 6. In the projected form, second variation came within 10% of self-consistent runs for 56 of the 58 of those that had both."}, "notes": ["In the calculated order, spins are opposed in all of the V–V pairs at 2.80 Å and in none at 3.96 Å. The real crystal's pattern can be another.", "With so heavy an element, second variation can be a third off a self-consistent result.", "The anisotropy is for 0 K, and includes the dipolar energy. We haven't tested the orbital moments against measurements.", "The remaining notes are on the crystal's structure and ground state.", "r²SCAN can give a metal moments that are too large, or that the real one lacks, and can choose the wrong order."], "structure": {"cell": {"a": 2.801, "c": 7.451}, "sites": [["Pt", "2g", 0, 0, 0.2585], ["V", "1c", 0.5, 0.5, 0], ["Ga", "1d", 0.5, 0.5, 0.5]], "relaxed_in": "r²SCAN", "starting_structure": "a calculated one from the Alexandria database"}, "values": {"anisotropy_constant_MJ_per_m3": -2.03, "anisotropy_energy_meV_per_magnetic_atom": -0.74, "easy_plane_at_right_angles_to": "c", "direction_is_clear_of_the_k_point_error": true, "orbital_moments_μB": {"spins along c": {"V": -0.005, "Ga": -0.002}, "spins along a": {"V": 0.046, "Ga": -0.003}}}, "ground_state": {"method": "r²SCAN", "program": "dft", "energy_above_hull_meV_per_atom": 70, "magnetic_order": "antiferromagnetic"}, "notes_on_the_results": {"notes": ["Spin–orbit coupling is added to the collinear state by second variation. In r²SCAN the spin moments within atomic spheres are V ±1.79 μB.", "The spins lie in the plane at right angles to c. Along c they cost 0.74 meV per magnetic atom more, so K = −2.03 MJ/m³, to within about 0.09 from the k-points and how they are summed.", "In meV per magnetic atom, the energy along a less that along c is made of −0.72 from spin–orbit coupling in second variation with smearing, −0.03 from removing the smearing and +0.02 from the dipolar fields between the atoms (without a sample's shape). Half the change in each element's spin–orbit energy is Pt −0.80, V +0.15, Ga −0.02. That splits what two elements cause together equally between them, and would add up to the first part if second order were exact.", "Orbital moments are means over a site's atoms, projected on orthogonalised (Löwdin) atomic orbitals, in second variation, and positive where parallel to the atom's spin.", "The dipolar part is summed over the spin density of the run without spin–orbit coupling. It leaves out each atom's field on itself, taking an atom to be all the points that lie nearest to it.", "In its projected form, r²SCAN sees the spin density only along the direction that is being tested, so a tilt of the spins away from that direction has no exchange field.", "The finest k-mesh has 3,456 points. The directions' energies are summed on it by tetrahedra, which have no smearing but converge more slowly with the k-mesh. The density, the spin and orbital moments and the elements' shares have a Gaussian smearing of 0.1 eV. The PAW data and the cutoff, of 627 eV, are the defaults of the DFT code."]}, "run_times": {"this_property": ["r²SCAN single point (8 atoms, 432 k-points, spin-polarised): 49 s on 4 vCPUs (Intel Xeon).", "NumPy and SciPy, dipolar sum over the spin density: 6 s on 4 vCPUs (Intel Xeon).", "r²SCAN single point with force-theorem magnetic anisotropy, continued from the converged state (8 atoms, 432 k-points, 3,456-point k-mesh for the non-self-consistent bands, spin-polarised): 3.5 min on 4 vCPUs (Intel Xeon).", "Together these used 18 vCPU-minutes."]}}